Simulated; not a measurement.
{"formula": "Tl5CeSe4", "space_group": "C2/m", "property": "band gap", "method": {"name": "HSE06, without phonons or spin–orbit coupling", "program": "dft", "known_error": "We have no test on such magnets, and in our tests on 44 magnetic insulators of 3d metals HSE06 missed the measured gap by 0.7 eV on average."}, "notes": ["Whether the gap is direct is judged in the zone of the magnetic cell, which is twice as large as the crystal's primitive cell and folds its bands.", "Spin–orbit coupling, which is left out, may narrow or close this gap.", "In our tests on 202 insulators with thallium, it took 0.15 eV off the gap in the median, and up to 1.0.", "HSE06 with spin–orbit coupling isn't set up here for magnets.", "The remaining notes are on the crystal's structure and ground state.", "r²SCAN leaves the 4f electron of trivalent Ce at the Fermi level, which can make an insulator a metal. A partly filled 4f shell has several states in r²SCAN, and a calculation can end in one that is up to 0.1 eV per atom above the lowest.", "r²SCAN+rVV10 can give a metal moments that are too large, or that the real one lacks, and can choose the wrong order."], "caution": "The crystal's structure or ground state is in some doubt; see the notes after the results.", "structure": {"cell": {"a": 18.749, "b": 4.371, "c": 8.485, "beta": 116.34}, "sites": [["Tl", "2a", 0, 0, 0], ["Tl", "4i", 0.2903, 0, 0.1838], ["Tl", "4i", 0.3514, 0, 0.719], ["Ce", "2c", 0, 0, 0.5], ["Se", "4i", 0.1642, 0, 0.5382], ["Se", "4i", 0.4556, 0, 0.2337]], "relaxed_in": "r²SCAN+rVV10", "starting_structure": "a calculated one from the Alexandria database"}, "values": {"band_gap_eV": 0.78, "gap_type": "indirect", "least_direct_gap_eV": 1.68, "band_gap_with_spin_orbit_eV": null}, "ground_state": {"method": "r²SCAN+rVV10", "program": "dft", "energy_above_hull_meV_per_atom": 16, "band_gap_eV": 0.0, "band_gap_with_spin_orbit_eV": 0.0, "magnetic_order": "antiferromagnetic", "kind_of_order_is_decided_in_this_method": false}, "notes_on_the_results": {"notes": ["The structure was relaxed as a metal's, since r²SCAN+rVV10 leaves it no gap.", "The remaining notes are on the crystal's structure and ground state.", "The magnetic order is undecided, since the lowest states are too close to rank with confidence.", "Spin–orbit coupling takes the ground state's density of states at the Fermi level from 0.24 to 0.43 per eV per atom."]}, "run_times": {"this_property": ["HSE06 single point with band energies, 2 runs (20 atoms, 24 k-points, bands at 7 k-points, spin-polarised): 26 to 38 min each on 32 vCPUs (Intel Xeon).", "PBEsol+U single point, 2 runs (20 atoms, 5 k-points, spin-polarised): 11 to 31 s each on 4 vCPUs (AMD EPYC).", "PBEsol+U search for the lowest filling of the orbitals (20 atoms, 5 k-points, spin-polarised, light settings): 41 s on 4 vCPUs (AMD EPYC).", "PBEsol+U single point, with its SCF unconverged (20 atoms, 5 k-points, spin-polarised): 43 s on 4 vCPUs (AMD EPYC).", "Together these used 34 vCPU-hours."]}}